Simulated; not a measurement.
{"material": "amorphous Al₂O₃ on Ga₂AsSb", "family": "amorphous insulators on silicon, germanium and other cubic channels", "design": {"channel": "Ga2AsSb", "host": "Al", "guest": null, "share": 0.2, "nitrogen": 0}, "what": "one periodic stack of amorphous Al₂O₃ and Ga₂AsSb(001), with two interfaces", "formula": "Al68Ga48As20O114Sb20", "method": "A stack is periodic, with two abrupt interfaces on Ga₂AsSb(001), and has no native oxide, interlayer, hydrogen or fixed charge. Both of the channel's faces end in Ga. The insulator has just enough extra anions to take the electrons of the faces' cut bonds. The channel is an unstrained, ordered cell of eight atoms, and not a random alloy. The insulator was melted and quenched between the faces by the learned potential PET-MAD, with every mass set to 25 u, under restraints that keep the channel whole, its back bonds free of anions, the anions apart and the film unpolarised. Then r²SCAN relaxed it for up to about eight steps at one k-point, with the channel's inner planes held, and lined up the two sides by the potentials at their atoms. The insulator's edges are medians over 6 cells of the glass alone, which PET-MAD quenched and r²SCAN relaxed. They are from PBE0 with 1/ε∞ of exact exchange, in one snapshot of PET-MAD's zero-point and 300 K vibrations. The channel's edges are HSE06's at r²SCAN's lattice, with the valence edge raised as spin–orbit coupling raises r²SCAN's. The code is our DFT code, but for the channel's lattice and spin–orbit shift and the glass's ε∞, which are VASP's.", "check_against_measurements": {"summary": "This method failed its check, against internal photoemission from one group on 12 channels and photoemission from seven groups on silicon. Between channels, a change in the insulator's conduction edge over the channel's valence edge was 0.68 eV off (root mean square), where 0.5 was allowed and predicting no change gives 0.70. A change of insulator was 0.69 eV off for electrons, against 0.64, and 0.87 for holes, against 0.92. Without silica, both were about twice as far off as predicting no change. Against internal photoemission, the conduction edges of insulators other than silica lay 0.5 eV too low on silicon, on average, and 0.5 eV too high on germanium. Barriers for holes were 0.7 eV too high on average, and Al₂O₃'s and HfO₂'s on silicon 0.9 to 2.3 eV too high. Nine of the alloy channels weren't compared, SiGe among them. The channel's gap, which the barrier for electrons subtracts, is unchecked, as are the density, the permittivity and the bonds.", "properties": {}}, "caveats": ["The potential feels no long-range field, and it sets where the ions near the interface end up, and so the interface's dipole. Melting eight pairs again in r²SCAN moved their mean barriers by up to 0.7 eV, and the standard errors leave that out.", "A stack has a gap if r²SCAN gives it over 0.3 eV at its one k-point. The others are averaged in, and the mean is unsound if they are the majority.", "By our own rule, a cell is partly crystallised if its cations' strongest Bragg peak is over half a perfect crystal's. Glassy ones have 0.15 to 0.4 of it, and some lie between.", "The hybrid's gaps of these glasses can miss those of real films by about 2 eV either way. Silica's is 9.9 eV against a measured 8.9 (Afanas'ev and Stesmans, 2000)."], "this_stack": {"electron_barrier_ev": 2.565, "hole_barrier_ev": 4.28, "r2scan_gap_at_one_k_point_ev": 1.157}, "mean_of_all_stacks": {"electron_barrier_ev": 2.647, "hole_barrier_ev": 4.198, "percent_with_a_gap": 100.0}, "partly_crystallised": false, "strongest_bragg_peak_of_the_cations": 0.164, "mean_atom_of_the_channel_faces": {"bonds_to_insulator_anions": 2.0, "bonds_to_insulator_cations": 0.375, "bonds_along_the_face": 0.0, "share_with_under_four_bonds": 0.062}, "largest_force_left_ev_angstrom": 0.068, "quench_ps": 13.8, "structure_from_learned_potential": {"lattice_angstrom": [[11.814, 0.0, 0.0], [0.0, 11.814, 0.0], [0.0, 0.0, 31.744]], "sites_fractional": [["Ga", 0.9646, 0.9984, 0.4624], ["Ga", 0.3102, 0.2701, 0.4773], ["Ga", 0.0, 0.4682, 0.4591], ["Ga", 0.2266, 0.7497, 0.4552], ["Ga", 0.5694, 0.0173, 0.4632], ["Ga", 0.7553, 0.2898, 0.467], ["Ga", 0.4989, 0.4821, 0.4669], ["Ga", 0.7721, 0.7971, 0.4722], ["As", 0.1517, 0.3699, 0.4213], ["Sb", 0.3924, 0.1192, 0.4247], ["As", 0.1143, 0.8897, 0.4188], ["Sb", 0.3873, 0.6316, 0.4206], ["As", 0.6271, 0.3834, 0.4155], ["Sb", 0.8735, 0.1494, 0.4157], ["As", 0.6479, 0.8781, 0.4155], ["Sb", 0.8793, 0.6329, 0.425], ["Ga", 0.0244, 0.2555, 0.3727], ["Ga", 0.2439, 0.0069, 0.3742], ["Ga", 0.0076, 0.7486, 0.3731], ["Ga", 0.2478, 0.5056, 0.3732], ["Ga", 0.5133, 0.2501, 0.3729], ["Ga", 0.751, 0.0124, 0.3705], ["Ga", 0.5188, 0.7556, 0.3725], ["Ga", 0.7468, 0.5105, 0.3734], ["As", 0.125, 0.125, 0.3256], ["Sb", 0.375, 0.375, 0.3256], ["As", 0.125, 0.625, 0.3256], ["Sb", 0.375, 0.875, 0.3256], ["As", 0.625, 0.125, 0.3256], ["Sb", 0.875, 0.375, 0.3256], ["As", 0.625, 0.625, 0.3256], ["Sb", 0.875, 0.875, 0.3256], ["Ga", 0.0087, 0.0, 0.2791], ["Ga", 0.2413, 0.25, 0.2791], ["Ga", 0.0087, 0.5, 0.2791], ["Ga", 0.2413, 0.75, 0.2791], ["Ga", 0.5087, 0.0, 0.2791], ["Ga", 0.7413, 0.25, 0.2791], ["Ga", 0.5087, 0.5, 0.2791], ["Ga", 0.7413, 0.75, 0.2791], ["As", 0.125, 0.375, 0.2326], ["Sb", 0.375, 0.125, 0.2326], ["As", 0.125, 0.875, 0.2326], ["Sb", 0.375, 0.625, 0.2326], ["As", 0.625, 0.375, 0.2326], ["Sb", 0.875, 0.125, 0.2326], ["As", 0.625, 0.875, 0.2326], ["Sb", 0.875, 0.625, 0.2326], ["Ga", 0.0087, 0.25, 0.1861], ["Ga", 0.2413, 0.0, 0.1861], ["Ga", 0.0087, 0.75, 0.1861], ["Ga", 0.2413, 0.5, 0.1861], ["Ga", 0.5087, 0.25, 0.1861], ["Ga", 0.7413, 0.0, 0.1861], ["Ga", 0.5087, 0.75, 0.1861], ["Ga", 0.7413, 0.5, 0.1861], ["As", 0.125, 0.125, 0.1396], ["Sb", 0.375, 0.375, 0.1396], ["As", 0.125, 0.625, 0.1396], ["Sb", 0.375, 0.875, 0.1396], ["As", 0.625, 0.125, 0.1396], ["Sb", 0.875, 0.375, 0.1396], ["As", 0.625, 0.625, 0.1396], ["Sb", 0.875, 0.875, 0.1396], ["Ga", 0.0004, 0.0103, 0.0942], ["Ga", 0.2428, 0.2435, 0.0928], ["Ga", 0.0005, 0.5109, 0.0956], ["Ga", 0.2432, 0.7435, 0.094], ["Ga", 0.5069, 0.0087, 0.0913], ["Ga", 0.735, 0.2472, 0.091], ["Ga", 0.5048, 0.507, 0.0919], ["Ga", 0.7363, 0.7512, 0.0918], ["As", 0.1059, 0.3695, 0.0573], ["Sb", 0.3793, 0.1334, 0.0387], ["As", 0.1199, 0.875, 0.0566], ["Sb", 0.3717, 0.6256, 0.0408], ["As", 0.6138, 0.3792, 0.0438], ["Sb", 0.8671, 0.1254, 0.0421], ["As", 0.6166, 0.8775, 0.0459], ["Sb", 0.8731, 0.629, 0.0439], ["Ga", 0.9717, 0.2931, 0.003], ["Ga", 0.239, 0.9797, 0.0082], ["Ga", 0.0026, 0.7785, 0.0043], ["Ga", 0.231, 0.4681, 0.0113], ["Ga", 0.457, 0.3199, 0.9893], ["Ga", 0.7643, 0.9629, 0.9978], ["Ga", 0.463, 0.8002, 0.9969], ["Ga", 0.7653, 0.471, 0.0018], ["O", 0.7567, 0.0646, 0.8556], ["O", 0.6346, 0.8997, 0.6894], ["Al", 0.2206, 0.8149, 0.9404], ["O", 0.6642, 0.6202, 0.5838], ["O", 0.5908, 0.9964, 0.5223], ["O", 0.6211, 0.4794, 0.5072], ["Al", 0.7883, 0.3922, 0.9121], ["Al", 0.1626, 0.5936, 0.7089], ["O", 0.4317, 0.362, 0.4998], ["O", 0.3575, 0.1939, 0.6039], ["Al", 0.6757, 0.9498, 0.8342], ["Al", 0.7807, 0.7674, 0.8545], ["Al", 0.14, 0.5854, 0.5347], ["O", 0.0728, 0.5626, 0.8847], ["Al", 0.8922, 0.9177, 0.9264], ["O", 0.2217, 0.8071, 0.5588], ["Al", 0.9098, 0.5114, 0.7642], ["Al", 0.816, 0.0713, 0.7059], ["O", 0.2128, 0.1767, 0.9167], ["Al", 0.5988, 0.9629, 0.7413], ["Al", 0.3435, 0.8397, 0.583], ["Al", 0.2373, 0.8958, 0.6655], ["Al", 0.9022, 0.9849, 0.5478], ["O", 0.993, 0.8422, 0.7656], ["Al", 0.4488, 0.0808, 0.8046], ["Al", 0.505, 0.175, 0.6052], ["Al", 0.338, 0.4547, 0.7005], ["Al", 0.9361, 0.567, 0.8594], ["Al", 0.3898, 0.373, 0.892], ["Al", 0.3995, 0.5275, 0.5656], ["Al", 0.3004, 0.1022, 0.5644], ["O", 0.8682, 0.2773, 0.6273], ["Al", 0.6904, 0.5317, 0.8315], ["O", 0.7608, 0.9987, 0.9403], ["O", 0.0635, 0.0729, 0.6873], ["O", 0.8005, 0.6233, 0.8655], ["O", 0.3717, 0.2298, 0.6941], ["Al", 0.0117, 0.5726, 0.6153], ["O", 0.9512, 0.221, 0.8298], ["Al", 0.0623, 0.1371, 0.7989], ["Al", 0.3199, 0.8908, 0.8568], ["O", 0.871, 0.2101, 0.7113], ["O", 0.3182, 0.6101, 0.6974], ["O", 0.677, 0.7308, 0.5076], ["Al", 0.6111, 0.6172, 0.5286], ["O", 0.9025, 0.9528, 0.7127], ["O", 0.7703, 0.7167, 0.7061], ["Al", 0.3763, 0.6418, 0.8837], ["Al", 0.0291, 0.2133, 0.7054], ["Al", 0.0899, 0.1039, 0.9362], ["Al", 0.858, 0.6105, 0.6932], ["Al", 0.5485, 0.7799, 0.9025], ["O", 0.5708, 0.4466, 0.7972], ["O", 0.5083, 0.4218, 0.5823], ["O", 0.7084, 0.4918, 0.9483], ["O", 0.7349, 0.0258, 0.7505], ["O", 0.8965, 0.4227, 0.8724], ["O", 0.9612, 0.864, 0.5668], ["O", 0.1386, 0.2128, 0.6368], ["O", 0.8946, 0.8715, 0.9799], ["Al", 0.5507, 0.4653, 0.7327], ["O", 0.2997, 0.0285, 0.6685], ["Al", 0.9436, 0.392, 0.5369], ["O", 0.6152, 0.3236, 0.7304], ["Al", 0.6156, 0.3005, 0.7877], ["Al", 0.1408, 0.3764, 0.7694], ["Al", 0.6592, 0.9684, 0.6426], ["O", 0.4071, 0.4294, 0.7494], ["O", 0.888, 0.8237, 0.8865], ["Al", 0.2809, 0.2493, 0.6472], ["O", 0.1753, 0.1617, 0.8316], ["Al", 0.6669, 0.1362, 0.5284], ["Al", 0.0258, 0.3102, 0.6204], ["O", 0.4216, 0.7873, 0.8716], ["O", 0.96, 0.0696, 0.6027], ["O", 0.5546, 0.8138, 0.75], ["O", 0.5491, 0.83, 0.9526], ["O", 0.3974, 0.2443, 0.8704], ["O", 0.2381, 0.19, 0.5223], ["Al", 0.1373, 0.6022, 0.9342], ["Al", 0.2786, 0.6931, 0.7971], ["Al", 0.8627, 0.9247, 0.768], ["Al", 0.4069, 0.4751, 0.8027], ["O", 0.6649, 0.4412, 0.8757], ["Al", 0.0889, 0.8148, 0.5823], ["O", 0.2832, 0.3982, 0.6503], ["Al", 0.5665, 0.41, 0.6348], ["O", 0.2398, 0.405, 0.8979], ["Al", 0.1939, 0.4984, 0.8564], ["O", 0.3001, 0.3435, 0.9814], ["Al", 0.2417, 0.9402, 0.7655], ["O", 0.8378, 0.4686, 0.7139], ["Al", 0.8308, 0.1396, 0.8155], ["Al", 0.6009, 0.7418, 0.6063], ["O", 0.4892, 0.4536, 0.6792], ["O", 0.8537, 0.9197, 0.4941], ["Al", 0.6268, 0.7454, 0.7041], ["O", 0.8765, 0.3882, 0.9751], ["O", 0.1902, 0.4515, 0.7248], ["O", 0.0503, 0.4793, 0.5151], ["O", 0.0675, 0.2415, 0.9618], ["O", 0.8806, 0.6021, 0.639], ["O", 0.7783, 0.8609, 0.8081], ["Al", 0.3777, 0.0837, 0.7088], ["O", 0.2534, 0.6355, 0.847], ["O", 0.1221, 0.0206, 0.7686], ["Al", 0.2221, 0.508, 0.6185], ["O", 0.2756, 0.6646, 0.9269], ["O", 0.7597, 0.0752, 0.6536], ["Al", 0.0499, 0.9534, 0.7251], ["O", 0.6679, 0.1376, 0.472], ["O", 0.7085, 0.2878, 0.5246], ["O", 0.171, 0.6692, 0.7602], ["O", 0.78, 0.084, 0.5618], ["O", 0.877, 0.4819, 0.5722], ["O", 0.7754, 0.2482, 0.9154], ["O", 0.5646, 0.9869, 0.8005], ["O", 0.9243, 0.0513, 0.7893], ["Al", 0.7753, 0.5334, 0.6052], ["O", 0.5627, 0.2592, 0.6453], ["O", 0.9862, 0.6146, 0.7264], ["O", 0.7999, 0.4741, 0.7992], ["O", 0.014, 0.2737, 0.5618], ["O", 0.5511, 0.0379, 0.6141], ["O", 0.5452, 0.7059, 0.6567], ["O", 0.0006, 0.4106, 0.787], ["Al", 0.5855, 0.4996, 0.9175], ["O", 0.7098, 0.4422, 0.641], ["O", 0.8929, 0.3645, 0.4846], ["O", 0.2163, 0.8871, 0.8938], ["O", 0.1638, 0.0673, 0.5789], ["O", 0.5872, 0.6084, 0.7334], ["Al", 0.8346, 0.1398, 0.6102], ["O", 0.3179, 0.858, 0.9814], ["O", 0.2814, 0.8418, 0.8042], ["O", 0.002, 0.0671, 0.5145], ["O", 0.1356, 0.9875, 0.9655], ["Al", 0.396, 0.676, 0.6568], ["O", 0.136, 0.4787, 0.9644], ["O", 0.6554, 0.8451, 0.8734], ["O", 0.1545, 0.6601, 0.4892], ["O", 0.5199, 0.6308, 0.9092], ["O", 0.3344, 0.8071, 0.6403], ["O", 0.3581, 0.0319, 0.7601], ["O", 0.0077, 0.3431, 0.6779], ["O", 0.1194, 0.9001, 0.6319], ["O", 0.3633, 0.5869, 0.6153], ["Al", 0.0918, 0.1571, 0.5422], ["Al", 0.1873, 0.3217, 0.9418], ["O", 0.129, 0.6023, 0.654], ["O", 0.5427, 0.2042, 0.5539], ["O", 0.1882, 0.8748, 0.7173], ["O", 0.5037, 0.2103, 0.7929], ["O", 0.0948, 0.7337, 0.9586], ["O", 0.4124, 0.4946, 0.8602], ["Al", 0.8538, 0.3444, 0.6801], ["O", 0.7524, 0.2633, 0.8055], ["O", 0.2513, 0.5065, 0.5601], ["O", 0.3846, 0.9803, 0.5653], ["Al", 0.0892, 0.055, 0.6295], ["O", 0.6718, 0.8703, 0.6016], ["Al", 0.8826, 0.3525, 0.8214], ["O", 0.0682, 0.6603, 0.5767], ["Al", 0.568, 0.3498, 0.5343], ["Al", 0.8071, 0.1122, 0.9074], ["Al", 0.5404, 0.9405, 0.569], ["O", 0.0827, 0.4437, 0.6073], ["Al", 0.0281, 0.7049, 0.7699], ["O", 0.9655, 0.6203, 0.8074], ["Al", 0.5282, 0.2358, 0.6994], ["O", 0.4832, 0.3975, 0.9363], ["O", 0.3657, 0.0317, 0.8482], ["Al", 0.2816, 0.1555, 0.8672], ["O", 0.5293, 0.0873, 0.7125], ["O", 0.955, 0.0575, 0.9155], ["Al", 0.5464, 0.6866, 0.7787], ["O", 0.4619, 0.6096, 0.5278], ["O", 0.0987, 0.2369, 0.7538], ["O", 0.4863, 0.7977, 0.5764], ["O", 0.2366, 0.4316, 0.809], ["O", 0.4105, 0.6295, 0.7902], ["O", 0.6342, 0.6662, 0.821]]}, "structure_after_r2scan": {"lattice_angstrom": [[11.814, 0.0, 0.0], [0.0, 11.814, 0.0], [0.0, 0.0, 31.744]], "sites_fractional": [["Ga", 0.9642, 0.9866, 0.4614], ["Ga", 0.306, 0.2632, 0.4761], ["Ga", 0.9981, 0.4608, 0.4583], ["Ga", 0.2248, 0.7424, 0.4582], ["Ga", 0.5644, 0.0067, 0.4614], ["Ga", 0.7525, 0.2769, 0.4638], ["Ga", 0.499, 0.4697, 0.4642], ["Ga", 0.7696, 0.7874, 0.4718], ["As", 0.152, 0.3663, 0.4209], ["Sb", 0.3898, 0.1128, 0.424], ["As", 0.1152, 0.8818, 0.4197], ["Sb", 0.3877, 0.6288, 0.4224], ["As", 0.6268, 0.3763, 0.4135], ["Sb", 0.8763, 0.1401, 0.4152], ["As", 0.6478, 0.8709, 0.4143], ["Sb", 0.8799, 0.6274, 0.4255], ["Ga", 0.023, 0.2537, 0.3724], ["Ga", 0.2418, 0.0042, 0.3742], ["Ga", 0.0059, 0.745, 0.3732], ["Ga", 0.2476, 0.5057, 0.3737], ["Ga", 0.5095, 0.2453, 0.3723], ["Ga", 0.7484, 0.0091, 0.3702], ["Ga", 0.5162, 0.7525, 0.3723], ["Ga", 0.7458, 0.5095, 0.3732], ["As", 0.125, 0.125, 0.3256], ["Sb", 0.375, 0.375, 0.3256], ["As", 0.125, 0.625, 0.3256], ["Sb", 0.375, 0.875, 0.3256], ["As", 0.625, 0.125, 0.3256], ["Sb", 0.875, 0.375, 0.3256], ["As", 0.625, 0.625, 0.3256], ["Sb", 0.875, 0.875, 0.3256], ["Ga", 0.0087, 0.0, 0.2791], ["Ga", 0.2413, 0.25, 0.2791], ["Ga", 0.0087, 0.5, 0.2791], ["Ga", 0.2413, 0.75, 0.2791], ["Ga", 0.5087, 0.0, 0.2791], ["Ga", 0.7413, 0.25, 0.2791], ["Ga", 0.5087, 0.5, 0.2791], ["Ga", 0.7413, 0.75, 0.2791], ["As", 0.125, 0.375, 0.2326], ["Sb", 0.375, 0.125, 0.2326], ["As", 0.125, 0.875, 0.2326], ["Sb", 0.375, 0.625, 0.2326], ["As", 0.625, 0.375, 0.2326], ["Sb", 0.875, 0.125, 0.2326], ["As", 0.625, 0.875, 0.2326], ["Sb", 0.875, 0.625, 0.2326], ["Ga", 0.0087, 0.25, 0.1861], ["Ga", 0.2413, 0.0, 0.1861], ["Ga", 0.0087, 0.75, 0.1861], ["Ga", 0.2413, 0.5, 0.1861], ["Ga", 0.5087, 0.25, 0.1861], ["Ga", 0.7413, 0.0, 0.1861], ["Ga", 0.5087, 0.75, 0.1861], ["Ga", 0.7413, 0.5, 0.1861], ["As", 0.125, 0.125, 0.1396], ["Sb", 0.375, 0.375, 0.1396], ["As", 0.125, 0.625, 0.1396], ["Sb", 0.375, 0.875, 0.1396], ["As", 0.625, 0.125, 0.1396], ["Sb", 0.875, 0.375, 0.1396], ["As", 0.625, 0.625, 0.1396], ["Sb", 0.875, 0.875, 0.1396], ["Ga", 0.0005, 0.0104, 0.0941], ["Ga", 0.2427, 0.2426, 0.0924], ["Ga", 0.0002, 0.5106, 0.0956], ["Ga", 0.2438, 0.7425, 0.0939], ["Ga", 0.5076, 0.0084, 0.0907], ["Ga", 0.7336, 0.2474, 0.0909], ["Ga", 0.5054, 0.5061, 0.0914], ["Ga", 0.7365, 0.75, 0.0917], ["As", 0.1018, 0.3662, 0.0565], ["Sb", 0.3756, 0.129, 0.037], ["As", 0.1194, 0.8735, 0.0564], ["Sb", 0.3684, 0.6217, 0.0396], ["As", 0.6106, 0.3756, 0.043], ["Sb", 0.8653, 0.1245, 0.0415], ["As", 0.6143, 0.8736, 0.045], ["Sb", 0.8728, 0.6271, 0.043], ["Ga", 0.9655, 0.294, 0.0014], ["Ga", 0.2328, 0.9779, 0.0058], ["Ga", 0.0022, 0.7776, 0.0041], ["Ga", 0.2274, 0.4633, 0.0102], ["Ga", 0.4507, 0.3134, 0.9882], ["Ga", 0.7618, 0.9601, 0.9979], ["Ga", 0.4572, 0.7968, 0.9959], ["Ga", 0.7603, 0.4707, 0.0015], ["O", 0.748, 0.058, 0.8549], ["O", 0.6259, 0.8886, 0.688], ["Al", 0.2211, 0.7996, 0.9392], ["O", 0.6605, 0.6099, 0.5837], ["O", 0.5859, 0.9864, 0.5205], ["O", 0.6162, 0.4707, 0.5056], ["Al", 0.7858, 0.3874, 0.9145], ["Al", 0.1629, 0.584, 0.709], ["O", 0.4306, 0.3517, 0.4977], ["O", 0.3531, 0.1838, 0.603], ["Al", 0.668, 0.9417, 0.8335], ["Al", 0.7822, 0.7676, 0.8565], ["Al", 0.1346, 0.5712, 0.5343], ["O", 0.0656, 0.5563, 0.8837], ["Al", 0.8912, 0.9182, 0.9271], ["O", 0.2187, 0.8007, 0.5555], ["Al", 0.9016, 0.5026, 0.7633], ["Al", 0.8061, 0.0631, 0.7047], ["O", 0.2032, 0.1748, 0.914], ["Al", 0.5905, 0.9512, 0.74], ["Al", 0.339, 0.8315, 0.5815], ["Al", 0.2296, 0.8861, 0.6639], ["Al", 0.9002, 0.9765, 0.5467], ["O", 0.9844, 0.8346, 0.764], ["Al", 0.4405, 0.07, 0.8032], ["Al", 0.5009, 0.1641, 0.6044], ["Al", 0.3333, 0.442, 0.6995], ["Al", 0.9293, 0.5606, 0.8582], ["Al", 0.3834, 0.3674, 0.8908], ["Al", 0.3966, 0.517, 0.5653], ["Al", 0.2962, 0.0934, 0.5629], ["O", 0.862, 0.2643, 0.6246], ["Al", 0.6842, 0.5271, 0.8317], ["O", 0.7562, 0.9941, 0.9402], ["O", 0.0533, 0.0662, 0.685], ["O", 0.796, 0.6221, 0.8643], ["O", 0.365, 0.2191, 0.693], ["Al", 0.0157, 0.5703, 0.6181], ["O", 0.9441, 0.2146, 0.8295], ["Al", 0.0538, 0.1316, 0.797], ["Al", 0.3114, 0.8836, 0.8562], ["O", 0.859, 0.2025, 0.7086], ["O", 0.3159, 0.5983, 0.697], ["O", 0.6711, 0.721, 0.506], ["Al", 0.6073, 0.6071, 0.5282], ["O", 0.8942, 0.946, 0.7117], ["O", 0.7607, 0.7049, 0.7004], ["Al", 0.3711, 0.6334, 0.8818], ["Al", 0.0166, 0.2074, 0.7031], ["Al", 0.0804, 0.1068, 0.9354], ["Al", 0.8494, 0.5972, 0.6916], ["Al", 0.5414, 0.7728, 0.9011], ["O", 0.5623, 0.436, 0.7959], ["O", 0.5073, 0.4118, 0.5819], ["O", 0.7008, 0.4905, 0.9484], ["O", 0.7259, 0.0145, 0.7492], ["O", 0.8892, 0.4178, 0.8725], ["O", 0.9598, 0.8522, 0.5623], ["O", 0.1306, 0.2054, 0.6348], ["O", 0.8928, 0.8702, 0.9802], ["Al", 0.545, 0.4544, 0.7326], ["O", 0.2923, 0.0188, 0.6667], ["Al", 0.9332, 0.3783, 0.534], ["O", 0.6095, 0.3128, 0.7297], ["Al", 0.608, 0.2907, 0.7874], ["Al", 0.1324, 0.3671, 0.7686], ["Al", 0.6538, 0.9564, 0.6415], ["O", 0.4004, 0.4171, 0.7483], ["O", 0.8883, 0.8231, 0.8876], ["Al", 0.2736, 0.2372, 0.6461], ["O", 0.1702, 0.1619, 0.8276], ["Al", 0.6626, 0.1259, 0.526], ["Al", 0.0176, 0.3034, 0.6185], ["O", 0.4148, 0.7798, 0.8695], ["O", 0.9533, 0.0556, 0.6], ["O", 0.546, 0.8028, 0.7485], ["O", 0.538, 0.8281, 0.9505], ["O", 0.3892, 0.2403, 0.8677], ["O", 0.2347, 0.1816, 0.5207], ["Al", 0.1301, 0.5951, 0.9333], ["Al", 0.2698, 0.6857, 0.7962], ["Al", 0.8552, 0.9184, 0.7673], ["Al", 0.3985, 0.4657, 0.8013], ["O", 0.6598, 0.4373, 0.8756], ["Al", 0.0865, 0.8064, 0.5796], ["O", 0.2775, 0.3862, 0.6494], ["Al", 0.564, 0.3971, 0.6347], ["O", 0.2336, 0.4014, 0.8966], ["Al", 0.1858, 0.492, 0.8551], ["O", 0.2941, 0.3387, 0.9797], ["Al", 0.2317, 0.9321, 0.7645], ["O", 0.8289, 0.4582, 0.7136], ["Al", 0.824, 0.1335, 0.8156], ["Al", 0.5961, 0.7317, 0.6056], ["O", 0.4853, 0.4416, 0.6785], ["O", 0.8499, 0.9123, 0.4921], ["Al", 0.618, 0.734, 0.7027], ["O", 0.8687, 0.3868, 0.972], ["O", 0.1844, 0.4411, 0.7239], ["O", 0.042, 0.4684, 0.5149], ["O", 0.0587, 0.2443, 0.9593], ["O", 0.8785, 0.5843, 0.6373], ["O", 0.7736, 0.8542, 0.8083], ["Al", 0.3703, 0.0727, 0.7073], ["O", 0.2459, 0.6284, 0.8458], ["O", 0.1133, 0.0139, 0.7671], ["Al", 0.2187, 0.4948, 0.6172], ["O", 0.2707, 0.6536, 0.9254], ["O", 0.7537, 0.0633, 0.6517], ["Al", 0.0412, 0.947, 0.7235], ["O", 0.6616, 0.1274, 0.4694], ["O", 0.7038, 0.2771, 0.5209], ["O", 0.1632, 0.6617, 0.7587], ["O", 0.7753, 0.0736, 0.5594], ["O", 0.8537, 0.4612, 0.5665], ["O", 0.7647, 0.2437, 0.9145], ["O", 0.5557, 0.9746, 0.7996], ["O", 0.9155, 0.0463, 0.7879], ["Al", 0.771, 0.5194, 0.6036], ["O", 0.558, 0.247, 0.6451], ["O", 0.9748, 0.6063, 0.7255], ["O", 0.7932, 0.4686, 0.7995], ["O", 0.0096, 0.265, 0.56], ["O", 0.5466, 0.0266, 0.6128], ["O", 0.5368, 0.6955, 0.6555], ["O", 0.9927, 0.4023, 0.7864], ["Al", 0.5796, 0.4938, 0.917], ["O", 0.7098, 0.4268, 0.6414], ["O", 0.89, 0.3539, 0.4808], ["O", 0.2108, 0.878, 0.8942], ["O", 0.1594, 0.0595, 0.5775], ["O", 0.5805, 0.598, 0.7325], ["Al", 0.8284, 0.1274, 0.6083], ["O", 0.3104, 0.8539, 0.9798], ["O", 0.2705, 0.8343, 0.8036], ["O", 0.9996, 0.0586, 0.5128], ["O", 0.1214, 0.996, 0.9673], ["Al", 0.3886, 0.6658, 0.6557], ["O", 0.1292, 0.4728, 0.9637], ["O", 0.6513, 0.8375, 0.8731], ["O", 0.1508, 0.6435, 0.488], ["O", 0.5124, 0.6243, 0.9085], ["O", 0.326, 0.7962, 0.6387], ["O", 0.3503, 0.0205, 0.7586], ["O", 0.9951, 0.3368, 0.6753], ["O", 0.1133, 0.8909, 0.6297], ["O", 0.3572, 0.5748, 0.6147], ["Al", 0.0886, 0.1492, 0.5406], ["Al", 0.1801, 0.321, 0.9407], ["O", 0.1291, 0.5946, 0.6546], ["O", 0.5416, 0.1952, 0.5536], ["O", 0.1793, 0.8677, 0.7158], ["O", 0.4977, 0.1978, 0.7907], ["O", 0.0924, 0.7269, 0.9582], ["O", 0.4057, 0.4881, 0.8585], ["Al", 0.8395, 0.3372, 0.6769], ["O", 0.7455, 0.2565, 0.8049], ["O", 0.248, 0.4929, 0.559], ["O", 0.3803, 0.9715, 0.5635], ["Al", 0.0823, 0.0466, 0.6276], ["O", 0.6683, 0.8592, 0.6004], ["Al", 0.8747, 0.3463, 0.8218], ["O", 0.0673, 0.6511, 0.5766], ["Al", 0.5658, 0.3402, 0.5329], ["Al", 0.7976, 0.1077, 0.907], ["Al", 0.537, 0.9304, 0.5676], ["O", 0.0754, 0.4383, 0.6062], ["Al", 0.0194, 0.697, 0.7681], ["O", 0.9607, 0.6121, 0.8063], ["Al", 0.5217, 0.2248, 0.6994], ["O", 0.4772, 0.3908, 0.9349], ["O", 0.3545, 0.0253, 0.8467], ["Al", 0.2725, 0.1526, 0.865], ["O", 0.5214, 0.0755, 0.7111], ["O", 0.9472, 0.0582, 0.9139], ["Al", 0.5365, 0.6761, 0.7776], ["O", 0.4588, 0.6019, 0.529], ["O", 0.0867, 0.2299, 0.7513], ["O", 0.4816, 0.7892, 0.5761], ["O", 0.2285, 0.425, 0.8077], ["O", 0.3995, 0.6199, 0.7876], ["O", 0.6196, 0.6551, 0.8204]]}, "definitions": "The barrier for holes is the channel's valence edge less the insulator's, and that for electrons is the insulator's conduction edge less the channel's. By our own rule, the glass's valence edge passes over one filled level for every 20 anions, which in oxides usually puts it 0.2 to 0.7 eV under the highest, and with nitrogen can put it further. Its conduction edge passes over up to as many empty levels that are spread over fewer than ten atoms.", "run_times": ["r²SCAN and HSE06 on the channel's crystal in our DFT code (8 atoms): 91 s on 16 vCPUs (AMD EPYC).", "melt, quench and vibrations of the glass with PET-MAD, 6 runs (125 atoms): 1,840 to 2,189 s each on 4 vCPUs (Intel Xeon).", "r²SCAN relaxation of the glass in our DFT code, 6 runs (125 atoms): 111 to 282 s each on 16 vCPUs (AMD EPYC, Intel Xeon).", "levels of the glass in our DFT code, once with HSE06 and twice with dielectric-dependent PBE0, 6 runs (125 atoms): 141 to 354 s each on 16 vCPUs (AMD EPYC, Intel Xeon).", "melt and quench of the insulator on the channel with PET-MAD, 10 runs (270 atoms): 1,065 to 2,149 s each on 16 vCPUs (AMD EPYC, Intel Xeon).", "r²SCAN relaxation of the stack in our DFT code, 10 runs (270 atoms): 179 to 765 s each on 16 vCPUs (AMD EPYC, Intel Xeon)."]}